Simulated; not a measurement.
{"formula": "TaWCo6", "space_group": "P-6m2", "property": "Bader charges", "method": {"name": "r²SCAN, with Bader's analysis of the density", "program": "our DFT code", "known_error": "In our tests on over 100 crystals, our DFT code's and VASP's mean charges of an element differed by 0.01 e in the median, and by about 0.3 e at most, in perchlorates, where our DFT code's match a calculation with all the electrons."}, "notes": ["A Bader charge is not an oxidation state: in a salt it's usually smaller, and in an alloy it also counts how the atoms share the space.", "Our own script averages the atoms' charges, and gives any maximum of the density on a bond between two like atoms of a non-metal or metalloid to those atoms.", "Electrons between the atoms, as in an electride, count as an atom's unless the density has a maximum there.", "The values leave out spin–orbit coupling.", "The remaining notes are on the crystal's structure and ground state.", "r²SCAN puts the magnetic metals Cr, Fe and Co too low in energy beside many of their compounds, so one that has been made can seem unstable, most of all where that element is among its competing phases.", "r²SCAN can give a metal moments that are too large, or that the real one lacks, and can choose the wrong order."], "caution": "The crystal's structure or ground state is in some doubt; see the notes after the results.", "values": {"mean_charges_e": {"Ta": 1.27, "W": 0.67, "Co": -0.32}, "mean_basin_volumes_Å3": {"Ta": 12.3, "W": 13.9, "Co": 11.3}}, "structure": {"cell": {"a": 5.099, "c": 4.169}, "sites": [["Ta", "1a", 0, 0, 0], ["W", "1d", "1/3", "2/3", 0.5], ["Co", "3j", 0.5039, 0.4961, 0], ["Co", "3k", 0.8262, 0.1738, 0.5]], "relaxed_in": "r²SCAN", "starting_structure": "a calculated one, made by putting other elements into a structure from the Materials Project or the Crystallography Open Database and relaxing it with the learned potential PET-OMat"}, "ground_state": {"method": "r²SCAN", "program": "our DFT code", "energy_above_hull_meV_per_atom": 56, "magnetic_order": "antiferromagnetic", "kind_of_order_is_decided_in_this_method": false}, "notes_on_the_results": {"notes": ["The remaining notes are on the crystal's structure and ground state.", "The magnetic order is undecided, since the lowest states are too close to rank with confidence.", "In its magnetic order, a distortion shifts atoms by up to 0.03 Å, which is averaged out in the structure that is given."]}, "run_times": {"this_property": ["Our DFT code, r²SCAN single point with Bader charges (16 atoms, 600 k-points, spin-polarised): 1.8 min on 16 vCPUs (AMD EPYC)."]}}